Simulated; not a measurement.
{"formula": "KSr(BH4)3", "space_group": "Pna2_1", "property": "Bader charges", "method": {"name": "r²SCAN, with Bader's analysis of the density", "program": "our DFT code", "known_error": "In our tests on over 100 crystals, our DFT code's and VASP's mean charges of an element differed by 0.01 e in the median, and by about 0.3 e at most, in perchlorates, where our DFT code's match a calculation with all the electrons."}, "notes": ["A Bader charge is not an oxidation state: in a salt it's usually smaller, and in an alloy it also counts how the atoms share the space.", "Our own script averages the atoms' charges, and gives any maximum of the density on a bond between two like atoms of a non-metal or metalloid to those atoms.", "The remaining notes are on the crystal's structure and ground state.", "The gap in r²SCAN is typically 20 to 30% too narrow, by our tests."], "caution": "The crystal's structure or ground state is in some doubt; see the notes after the results.", "structure": {"cell": {"a": 8.133, "b": 8.059, "c": 11.247}, "sites": [["K", "4a", 0.025, 0.0084, -0.0176], ["Sr", "4a", 0.0312, 0.4959, 0.2523], ["B", "4a", 0.0594, 0.3961, 0.5138], ["B", "4a", 0.1522, 0.8282, 0.7066], ["B", "4a", 0.2536, 0.7823, 0.3169], ["H", "4a", 0.0004, 0.7059, 0.0811], ["H", "4a", 0.0509, 0.5163, -0.0248], ["H", "4a", 0.0111, 0.8015, 0.6759], ["H", "4a", 0.2077, 0.7433, 0.2178], ["H", "4a", 0.1811, 0.7066, 0.395], ["H", "4a", 0.1525, 0.9516, 0.7691], ["H", "4a", 0.1329, 0.3231, 0.435], ["H", "4a", 0.1565, 0.483, 0.5687], ["H", "4a", 0.1005, 0.2495, 0.8249], ["H", "4a", 0.2312, 0.9313, 0.3293], ["H", "4a", 0.2627, 0.3525, 0.1186], ["H", "4a", 0.2904, 0.2116, 0.262]], "relaxed_in": "r²SCAN", "starting_structure": "a calculated one from the Materials Project"}, "values": {"mean_charges_e": {"K": 0.89, "Sr": 1.63, "B": 1.79, "H": -0.66}, "mean_basin_volumes_Å3": {"K": 22.7, "Sr": 18.1, "B": 3.8, "H": 10.9}}, "ground_state": {"method": "r²SCAN", "program": "our DFT code", "energy_above_hull_meV_per_atom": 0, "magnetic_order": "none"}, "notes_on_the_results": {"notes": ["The remaining notes are on the crystal's structure and ground state.", "The crystal's relaxation moved far from the starting structure."]}, "run_times": {"this_property": ["Our DFT code, r²SCAN single point with Bader charges (68 atoms, 72 k-points): 32 s on 16 vCPUs (AMD EPYC)."]}}